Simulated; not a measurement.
{"formula": "Sn4Te5", "space_group": "P-3m1", "property": "surface energy and work function", "of": {"face": "(0 1 -1 1)", "termination": "half a plane of Te, with Te at 0.30 Å and Sn at 0.83 Å beneath it as cut"}, "method": {"name": "r²SCAN+rVV10 on a slab", "program": "dft", "known_error": "In our r²SCAN tests, work functions were 0.2 eV too low on average and up to 0.7 (37 faces of 16 crystals), and five elements' mean surface energies within 21% of measurement; compounds' are untested."}, "notes": ["The surface stress is rough: in our test on one face of a metal, it went from 0.8 to 1.9 N/m with the mesh and the thickness.", "Layers, chains or molecules can stay where the learned potential left them, with forces under the limit, so the outer atoms' moves are unsure.", "The cut leaves half of one plane on each side, and a face that ends in a whole plane can have very different values.", "The cut breaks 11.5 Sn–Te (2.96 to 3.27 Å) bonds per nm², for the two new faces together.", "The slab is bare and stoichiometric. A learned potential (PET-OMat) chose its cut and starting positions, from which r²SCAN+rVV10 relaxed it, with its middle held. A reconstruction may have been missed, and no other thickness was tried.", "The values leave out spin–orbit coupling."], "caution": "Some of these results are doubtful; see the notes after them.", "structure": {"cell": {"a": 4.335, "c": 17.593}, "sites": [["Sn", "2c", 0, 0, 0.3256], ["Sn", "2d", "1/3", "2/3", 0.1074], ["Te", "1a", 0, 0, 0], ["Te", "2d", "1/3", "2/3", 0.4159], ["Te", "2d", "1/3", "2/3", 0.794]], "relaxed_in": "r²SCAN+rVV10", "starting_structure": "a guess, made by putting other elements into another crystal's structure, and relaxing or resizing it with learned potentials", "slab": {"atoms": 54, "thickness_A": 11.0, "surface_cell": {"a": 4.33, "b": 35.98, "gamma": 90.0}}}, "values": {"surface_energy_J_per_m2": 0.44, "work_function_eV": 4.61, "tensile_surface_stress_averaged_over_directions_N_per_m": 0.1, "outer_atoms_move_out_from_slab_middle_A": {"Te": 0.03}}, "ground_state": {"method": "r²SCAN+rVV10", "program": "dft", "energy_above_hull_meV_per_atom": 0, "magnetic_order": "none"}, "notes_on_the_results": {"notes": ["Relaxing forms new Te–Te bonds of 2.90 Å.", "It moves Te atoms by up to 1.1 Å, so the values are of a face that has rearranged, and may no longer end as it was cut.", "Another cut of this face gives 0.45 J/m²."]}, "run_times": {"this_property": ["The learned potential PET-OMat, first guess at the structure, which DFT may not use (9 atoms): 7 s on 4 vCPUs (AMD EPYC).", "The learned potential PET-OMat, screening and relaxations of candidate slabs, 3 runs (at most 112 atoms): from 62 s (1 face) to 4.5 min (14 faces) on 16 vCPUs, summing to 7.3 min.", "r²SCAN+rVV10 relaxation in a fixed cell, 5 runs (cell with vacuum): from 6 s (9 atoms, 81 k-points, 6 steps) to 1.7 min (27 atoms, 27 k-points, 7 steps) on 16 vCPUs, summing to 5.0 min.", "r²SCAN+rVV10 single point (9 atoms, 169 k-points, cell with vacuum): 29 s on 4 vCPUs (Intel Xeon).", "r²SCAN+rVV10 single point, 8 runs: from 15 s (9 atoms, 676 k-points) to 3.9 min (54 atoms, 26 k-points, cell with vacuum) on 16 vCPUs, summing to 10 min.", "Together these used 6.0 vCPU-hours.", "These runs were for 5 cuts of its faces together."]}}